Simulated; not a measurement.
{"material": "amorphous SiO₂/largely crystalline HfO₂ with an oxide layer of 75% Nb and 25% Ge", "family": "dipole layers between amorphous silica and largely crystalline hafnia", "design": {"dopant": "Ge", "codopant": "Nb", "share": 75}, "added_cations_1e14_per_cm2": {"Ge": 1.81, "Nb": 5.44}, "method": "Learned potentials made this structure. NEP89 quenched the two films, and PET-MAD relaxed them, and then, with every mass set to 25 u, melted the middle of the stack at 5000 K, held it at 3200 K for 4.5 ps, cooled it to 1400 K in 9 ps and then to 100 K, and relaxed it. r²SCAN at 500 eV (PAW, Γ point, dipole correction) then relaxed it for up to 12 steps, towards 0.12 eV/Å. Atoms tagged 0 stayed where the potentials put them, and those tagged 2 moved as one body. The undoped stacks' and crystalline oxides' values were calculated beforehand in the DFT code, with the same PAW files. A threshold shift is the vacuum step of a blank, which is the same stack with a layer of HfO₂, less this stack's.", "check_against_measurements": "This method missed its check: for six elements, differences between mean shifts were 0.32 V off, where 0.25 was allowed and predicting no change gives 0.44. That supports a large change's direction, and not its size. The other quantities are unchecked. No measured shift was compared for Ge. No measured shift was compared for Nb.", "limits": "There is no silicon channel, gate metal or fixed charge, and the layer was put at the interface by hand. The potentials have no explicit long-range electrostatics. PET-MAD's energies favour large dipoles more than r²SCAN's do, so it probably exaggerates differences between layers. The slab's free faces can set its gap. The melt's height is fixed by an assumed volume for each oxide, which the added thickness mostly repeats.", "note": "This is one small glass. Its step scatters from glass to glass by 0.6 to 1.2 V, depending on the layer, so only the mean of many is a prediction. A state's shares are as the DFT code divides it among the atoms, and another division would give other shares.", "zero_of_the_shifts": "The blank only adds HfO₂ to HfO₂, which should shift nothing, yet its vacuum step lies 0.26 ± 0.05 V from that of the stack with no layer, for an unknown cause. So the zero of these shifts is unsure by about that much, and those from the blank were mostly more negative than the measured ones. This layer's mean shift is negative from the blank and positive from the stack with no layer, so the calculation doesn't show which way it moves a threshold.", "threshold_shift_of_all_cells_V": {"mean": -0.16, "standard_error": 0.061, "cells": 126, "mean_from_the_stack_with_no_layer": 0.1}, "r2SCAN": {"vacuum_step_hafnia_less_silica_eV": -1.114, "slab_gap_eV": 3.149, "highest_filled_state_shares": {"Si": 0.0, "O": 0.94, "Hf": 0.06, "Ge": 0.0, "Nb": 0.0}, "lowest_empty_state_shares": {"Si": 0.01, "O": 0.31, "Hf": 0.02, "Ge": 0.0, "Nb": 0.66}, "threshold_shift_V": -0.291, "largest_force_left_eV_per_angstrom": 0.111, "dopants": {"Ge": {"effective_coordination_number": 3.99, "oxygen_bond_angstrom": 1.761, "share_of_its_oxygens_on_Si": 0.38, "share_of_its_oxygens_on_Hf": 0.5}, "Nb": {"effective_coordination_number": 4.53, "oxygen_bond_angstrom": 1.902, "share_of_its_oxygens_on_Si": 0.28, "share_of_its_oxygens_on_Hf": 0.52}}, "Si_O_Si_bridges": 43, "oxygens_on_one_Si": 10, "O_O_bonds": 0}, "structure_from_the_learned_potentials": {"cell_angstrom": [10.5, 10.5, 29.0], "elements": "Si O Si O O Si Si O Si O O O O Si O Si O O O O Si O Si O O Si Si Si O O O O Si O O Si O O O Si O O O Si O Si O O O O O O O Si Si O O O O O O O Si Si Si O Si O O Si O O O Hf O O O Hf Hf O Hf O O O O O O O O O O Hf O O O Hf O O O Hf O O O O O Hf O O O Hf O Hf O Hf Hf O Hf O O O O O Hf Hf O Hf Hf O O O Hf O Hf Hf O O Hf O O O Hf O Hf Hf O Ge O O Ge O O Nb O O O O Nb O O O O Nb O O O O Nb O O Nb Nb", "tags": "000011000110111111111010000111101010110101001101010011001110000000001100122111212212122122211111112122112221221221221211122211112212211221222111111111111111111111111111111", "positions_angstrom": [[4.75, 7.036, 8.348], [2.42, 5.132, 5.602], [0.911, 1.338, 5.867], [9.968, 1.146, 5.098], [0.678, 9.501, 11.414], [7.411, 5.761, 9.09], [4.015, 5.354, 5.98], [6.361, 6.863, 8.558], [9.177, 10.267, 5.531], [10.39, 7.674, 9.741], [6.376, 2.51, 15.107], [8.077, 5.046, 7.701], [4.311, 8.236, 12.288], [5.221, 1.359, 10.545], [4.782, 2.886, 10.905], [0.553, 7.892, 11.23], [3.085, 4.493, 9.816], [7.637, 7.445, 13.143], [4.501, 0.848, 9.151], [1.702, 9.221, 9.038], [1.702, 4.728, 9.068], [4.184, 5.686, 7.589], [3.65, 7.089, 11.337], [8.884, 2.545, 7.813], [4.571, 6.675, 5.192], [6.017, 2.934, 5.955], [1.333, 4.062, 6.196], [6.172, 3.762, 14.093], [4.159, 5.574, 11.802], [7.04, 4.984, 14.681], [2.209, 0.905, 10.479], [9.097, 10.41, 7.171], [10.318, 3.387, 11.307], [2.568, 8.235, 5.211], [2.643, 3.372, 12.169], [8.727, 3.839, 6.84], [9.937, 7.236, 12.162], [6.711, 1.353, 9.751], [7.56, 3.459, 5.75], [8.42, 6.749, 11.857], [10.188, 4.301, 6.203], [6.626, 3.297, 12.599], [1.618, 2.688, 5.361], [0.97, 7.788, 8.564], [1.602, 6.29, 8.621], [1.039, 10.351, 10.045], [4.386, 8.223, 7.288], [8.772, 3.081, 10.973], [6.209, 0.022, 7.207], [10.137, 0.565, 9.515], [0.701, 8.116, 7.029], [10.209, 9.089, 5.011], [0.5, 4.125, 10.016], [3.738, 4.089, 11.213], [6.171, 10.5, 5.577], [0.667, 1.459, 7.467], [8.141, 5.216, 12.234], [10.497, 4.408, 12.575], [4.097, 7.32, 9.794], [5.818, 1.536, 5.116], [7.659, 10.104, 5.001], [1.819, 3.884, 7.717], [4.148, 8.184, 5.665], [5.887, 1.155, 8.317], [1.2, 8.951, 5.725], [4.926, 4.071, 5.563], [9.696, 1.158, 8.057], [5.078, 9.391, 5.076], [6.822, 4.544, 10.038], [7.512, 3.984, 11.415], [1.77, 10.483, 5.737], [5.759, 2.565, 7.526], [4.31, 0.418, 19.541], [4.235, 2.449, 23.574], [0.235, 9.452, 21.986], [4.642, 4.272, 14.157], [4.233, 1.204, 16.83], [4.277, 7.46, 17.692], [6.901, 7.699, 22.472], [9.974, 0.539, 17.844], [4.238, 5.948, 23.573], [3.092, 0.7, 23.996], [7.475, 0.258, 17.087], [5.534, 7.697, 23.944], [3.556, 2.74, 19.142], [0.237, 5.951, 21.986], [5.486, 9.451, 21.988], [9.207, 0.591, 20.33], [0.282, 4.199, 23.941], [8.011, 2.449, 22.183], [8.014, 5.949, 22.181], [9.164, 9.662, 16.503], [9.185, 8.689, 18.48], [8.869, 5.914, 19.293], [6.159, 4.142, 20.291], [5.235, 5.936, 19.967], [7.833, 8.089, 16.093], [0.964, 7.809, 20.228], [8.342, 4.199, 23.994], [2.313, 4.148, 18.456], [5.483, 2.45, 21.987], [3.094, 7.7, 23.995], [1.588, 0.329, 19.902], [9.584, 0.608, 15.243], [0.232, 2.448, 21.983], [9.487, 2.448, 23.571], [3.091, 4.2, 23.999], [2.857, 0.733, 13.231], [5.533, 4.198, 23.943], [9.49, 9.448, 23.574], [5.965, 8.749, 18.006], [9.486, 5.948, 23.571], [0.285, 0.7, 23.943], [8.296, 1.383, 18.768], [1.65, 4.199, 22.47], [2.764, 9.45, 22.184], [2.72, 0.836, 18.292], [5.486, 5.948, 21.986], [0.54, 5.254, 17.99], [4.251, 7.84, 19.813], [1.473, 4.46, 20.308], [8.344, 0.701, 23.998], [4.237, 9.449, 23.573], [6.9, 0.699, 22.473], [3.574, 5.708, 18.82], [10.463, 9.724, 19.835], [0.219, 6.031, 19.925], [8.981, 3.193, 18.427], [2.761, 2.45, 22.185], [2.764, 5.948, 22.184], [5.359, 2.288, 19.825], [5.534, 0.701, 23.945], [1.65, 0.698, 22.469], [5.519, 9.371, 19.857], [0.238, 8.518, 15.923], [8.012, 9.45, 22.19], [1.652, 7.699, 22.47], [6.817, 7.614, 20.3], [8.343, 7.696, 23.998], [0.284, 7.7, 23.942], [6.899, 4.199, 22.47], [6.351, 2.194, 18.06], [7.678, 7.29, 18.274], [0.378, 1.804, 16.107], [8.118, 6.734, 10.248], [2.065, 1.716, 12.045], [6.72, 0.733, 20.251], [1.203, 2.833, 14.544], [9.407, 4.626, 17.542], [3.122, 9.223, 17.663], [2.62, 7.062, 16.476], [4.262, 9.928, 13.307], [2.008, 7.172, 11.419], [1.468, 2.438, 17.736], [1.988, 5.646, 14.255], [5.1, 0.394, 11.825], [3.659, 5.509, 15.259], [5.412, 10.374, 14.691], [9.982, 3.801, 16.001], [9.688, 6.082, 14.636], [5.977, 6.194, 18.175], [0.494, 4.547, 14.345], [8.322, 5.823, 16.873], [3.209, 4.367, 16.555], [2.954, 8.944, 14.421], [0.349, 1.982, 11.913], [7.974, 6.599, 14.889], [4.974, 6.706, 15.79], [1.75, 0.299, 16.372], [2.04, 8.872, 16.023], [5.932, 1.152, 16.314]]}, "structure_after_r2SCAN": {"cell_angstrom": [10.5, 10.5, 29.0], "elements": "Si O Si O O Si Si O Si O O O O Si O Si O O O O Si O Si O O Si Si Si O O O O Si O O Si O O O Si O O O Si O Si O O O O O O O Si Si O O O O O O O Si Si Si O Si O O Si O O O Hf O O O Hf Hf O Hf O O O O O O O O O O Hf O O O Hf O O O Hf O O O O O Hf O O O Hf O Hf O Hf Hf O Hf O O O O O Hf Hf O Hf Hf O O O Hf O Hf Hf O O Hf O O O Hf O Hf Hf O Ge O O Ge O O Nb O O O O Nb O O O O Nb O O O O Nb O O Nb Nb", "tags": "000011000110111111111010000111101010110101001101010011001110000000001100122111212212122122211111112122112221221221221211122211112212211221222111111111111111111111111111111", "positions_angstrom": [[4.75, 7.036, 8.348], [2.42, 5.132, 5.602], [0.911, 1.338, 5.867], [9.968, 1.146, 5.098], [0.657, 9.464, 11.415], [7.39, 5.735, 9.076], [4.015, 5.354, 5.98], [6.361, 6.863, 8.558], [9.177, 10.267, 5.531], [10.37, 7.676, 9.724], [6.308, 2.322, 15.011], [8.077, 5.046, 7.701], [4.283, 8.172, 12.266], [5.14, 1.317, 10.523], [4.699, 2.842, 10.893], [0.518, 7.858, 11.223], [3.049, 4.501, 9.818], [7.571, 7.363, 13.098], [4.468, 0.839, 9.095], [1.701, 9.21, 9.044], [1.677, 4.727, 9.059], [4.184, 5.686, 7.589], [3.612, 7.036, 11.321], [8.884, 2.545, 7.813], [4.571, 6.675, 5.192], [6.017, 2.934, 5.955], [1.333, 4.062, 6.196], [6.088, 3.579, 14.01], [4.11, 5.53, 11.814], [6.909, 4.833, 14.593], [2.196, 0.872, 10.51], [9.097, 10.41, 7.171], [10.26, 3.334, 11.223], [2.568, 8.235, 5.211], [2.546, 3.35, 12.137], [8.727, 3.839, 6.84], [9.904, 7.182, 12.146], [6.658, 1.337, 9.774], [7.56, 3.459, 5.75], [8.393, 6.678, 11.838], [10.188, 4.301, 6.203], [6.602, 3.17, 12.517], [1.618, 2.688, 5.361], [0.97, 7.788, 8.564], [1.579, 6.284, 8.607], [1.027, 10.329, 10.055], [4.386, 8.223, 7.288], [8.721, 3.055, 10.854], [6.209, 0.022, 7.207], [10.133, 0.538, 9.504], [0.701, 8.116, 7.029], [10.209, 9.089, 5.011], [0.459, 4.101, 9.963], [3.672, 4.051, 11.212], [6.171, 10.5, 5.577], [0.667, 1.459, 7.467], [8.071, 5.144, 12.199], [10.405, 4.341, 12.497], [4.078, 7.284, 9.787], [5.818, 1.536, 5.116], [7.659, 10.104, 5.001], [1.819, 3.884, 7.717], [4.148, 8.184, 5.665], [5.887, 1.155, 8.317], [1.2, 8.951, 5.725], [4.926, 4.071, 5.563], [9.696, 1.158, 8.057], [5.078, 9.391, 5.076], [6.751, 4.526, 10.001], [7.457, 3.921, 11.351], [1.77, 10.483, 5.737], [5.759, 2.565, 7.526], [4.085, 0.222, 19.432], [3.958, 2.241, 23.472], [-0.042, 9.245, 21.884], [4.538, 4.028, 14.06], [4.051, 1.036, 16.713], [4.072, 7.264, 17.586], [6.624, 7.491, 22.369], [9.769, 0.379, 17.711], [3.961, 5.74, 23.471], [2.815, 0.492, 23.894], [7.281, 0.081, 17.01], [5.257, 7.49, 23.842], [3.34, 2.533, 19.032], [-0.04, 5.743, 21.884], [5.208, 9.244, 21.886], [8.993, 0.388, 20.221], [0.005, 3.991, 23.839], [7.734, 2.241, 22.08], [7.736, 5.741, 22.079], [8.971, 9.501, 16.387], [8.958, 8.53, 18.376], [8.645, 5.761, 19.219], [5.93, 3.938, 20.199], [5.035, 5.74, 19.855], [7.652, 7.904, 16.006], [0.731, 7.597, 20.135], [8.065, 3.991, 23.892], [2.107, 3.948, 18.363], [5.206, 2.242, 21.885], [2.816, 7.492, 23.893], [1.363, 0.112, 19.758], [9.395, 0.425, 15.107], [-0.045, 2.24, 21.881], [9.21, 2.24, 23.468], [2.814, 3.992, 23.896], [2.782, 0.715, 13.249], [5.256, 3.99, 23.841], [9.213, 9.24, 23.472], [5.741, 8.572, 17.895], [9.209, 5.74, 23.469], [0.008, 0.492, 23.841], [8.109, 1.204, 18.672], [1.373, 3.991, 22.368], [2.486, 9.242, 22.082], [2.51, 0.644, 18.17], [5.209, 5.741, 21.884], [0.341, 5.073, 17.873], [4.03, 7.649, 19.683], [1.241, 4.247, 20.197], [8.067, 0.493, 23.896], [3.96, 9.242, 23.47], [6.623, 0.491, 22.37], [3.377, 5.502, 18.72], [10.24, 9.511, 19.734], [-0.011, 5.825, 19.826], [8.776, 3.026, 18.332], [2.484, 2.242, 22.083], [2.487, 5.74, 22.082], [5.134, 2.086, 19.733], [5.256, 0.493, 23.843], [1.373, 0.491, 22.367], [5.294, 9.18, 19.749], [0.056, 8.348, 15.858], [7.735, 9.242, 22.088], [1.375, 7.491, 22.368], [6.577, 7.42, 20.202], [8.066, 7.488, 23.895], [0.007, 7.493, 23.84], [6.622, 3.991, 22.368], [6.156, 2.03, 17.973], [7.476, 7.105, 18.175], [0.207, 1.615, 15.958], [8.136, 6.665, 10.225], [1.983, 1.691, 12.072], [6.491, 0.532, 20.145], [1.046, 2.669, 14.416], [9.232, 4.421, 17.406], [2.911, 9.037, 17.532], [2.472, 6.892, 16.308], [4.147, 9.852, 13.258], [1.973, 7.132, 11.392], [1.263, 2.259, 17.604], [1.878, 5.484, 14.144], [4.991, 0.34, 11.789], [3.537, 5.282, 15.143], [5.296, 10.204, 14.646], [9.802, 3.606, 15.879], [9.581, 5.927, 14.584], [5.786, 6.012, 18.071], [0.374, 4.414, 14.273], [8.152, 5.641, 16.782], [3.028, 4.18, 16.454], [2.759, 8.864, 14.27], [0.271, 1.925, 11.831], [7.857, 6.433, 14.808], [4.822, 6.483, 15.688], [1.568, 0.125, 16.24], [1.864, 8.695, 15.885], [5.766, 1.02, 16.255]]}, "run_times": ["melt and quench of 2 cells with the learned potential PET-MAD, 64 runs (171 atoms): 3,231 to 6,951 s each on 4 vCPUs (AMD EPYC).", "r²SCAN relaxation, 127 runs (171 atoms): 97 to 907 s each on 16 vCPUs (AMD EPYC, Intel Xeon).", "HSE06 single point, 4 runs (171 atoms): 388 to 1,281 s each on 16 vCPUs (AMD EPYC, Intel Xeon)."]}